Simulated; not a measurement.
{"formula": "MoSe2", "space_group": "P6_3/mmc", "property": "the gap in a hybrid whose share of exact exchange follows the crystal's screening", "method": {"name": "a dielectric-dependent hybrid, starting from the crystal as relaxed in r²SCAN+rVV10", "program": "dft", "run_in": "DD-r²SCANH with spin–orbit coupling", "in_general": "DD-r²SCANH is r²SCAN with a share 1/ε∞ of exact exchange at every range. Elements beyond Ni bring spin–orbit coupling, except beside some lanthanides. Zero-point motion, narrowing wide gaps by up to 1 eV, is omitted. Allowing for both, over 39 solids (Riemelmoser et al., 2026, Nat. Commun. 17, 8323) its mean error was 0.1 eV for gaps under 4.5 eV and 0.4 above. HSE06 rivals it only below 2 eV. The DFT code gives the permittivity and the levels, and our own scripts find the band edges among them.", "caveats": ["This hybrid has no fitted number, but its authors chose r²SCAN as its base by agreement with measured band gaps, and this crystal may have been among those compared."]}, "caution": "Some of these results are doubtful; see the notes after them.", "structure": {"cell": {"a": 3.305, "c": 13.092}, "sites": [["Mo", "2c", "1/3", "2/3", 0.25], ["Se", "4f", "1/3", "2/3", 0.6234]], "relaxed_in": "r²SCAN+rVV10", "starting_structure": "a calculated one from the Materials Project"}, "values": {"band_gap_by_DD-r²SCANH_in_eV": 1.34, "excess_of_the_least_direct_gap_over_the_band_gap_by_DD-r²SCANH_in_eV": 0.4, "electronic_permittivity_by_r²SCAN": 12.9}, "notes_on_the_results": {"notes": ["The DFT code calculated the crystal as relaxed in r²SCAN+rVV10, with no atom moved, in the dielectric-dependent hybrid DD-r²SCANH, which here is r²SCAN with 7.8% exact exchange at every range.", "That share is the inverse of the electronic permittivity, which by perturbation theory in r²SCAN is 12.9, the mean of the principal values 6.8, 16.0 and 16.0. One share is a rough description of screening that differs so much by direction.", "Band gap in DD-r²SCANH, with spin–orbit coupling: 1.34 eV, indirect, from Γ to a point near k = (0.18, 0.18, 0). The least direct gap is 1.74 eV, at K. Without the coupling the band gap is 1.35 eV. Here k is in the reciprocal axes of the conventional cell."]}, "run_times": {"this_calculation": ["r²SCAN DFPT permittivity and Born charges with their ground state (6 atoms, 300 k-points, 400-point k-mesh for the field's response in a reduced basis): 2.1 min on 16 vCPUs (Intel Xeon).", "r²SCAN-based global hybrid single point, 2 runs (6 atoms, 128 k-points): 12 to 16 s each on 16 vCPUs (Intel Xeon).", "r²SCAN-based global hybrid single point with band energies (6 atoms, 128 k-points, bands at 3 k-points): 19 s on 16 vCPUs (AMD EPYC).", "r²SCAN+SOC single point with band energies (6 atoms, 128 k-points, with a search for the band edges over many further k-points): 79 s on 16 vCPUs (Intel Xeon).", "r²SCAN-based global hybrid+SOC single point with band energies (6 atoms, 128 k-points, bands at 2 k-points): 1.9 min on 16 vCPUs (Intel Xeon).", "Together these used 97 vCPU-minutes."]}}